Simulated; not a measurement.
{"formula": "Nb2InC", "space_group": "P6_3/mmc", "property": "Bader charges", "method": {"name": "r²SCAN, with Bader's analysis of the density", "program": "our DFT code", "known_error": "In our tests on over 100 crystals, our DFT code's and VASP's mean charges of an element differed by 0.01 e in the median, and by about 0.3 e at most, in perchlorates, where our DFT code's match a calculation with all the electrons."}, "notes": ["A Bader charge is not an oxidation state: in a salt it's usually smaller, and in an alloy it also counts how the atoms share the space.", "Our own script averages the atoms' charges, and gives any maximum of the density on a bond between two like atoms of a non-metal or metalloid to those atoms.", "Electrons between the atoms, as in an electride, count as an atom's unless the density has a maximum there."], "values": {"mean_charges_e": {"Nb": 1.21, "In": -0.54, "C": -1.89}, "mean_basin_volumes_Å3": {"Nb": 14.4, "In": 23.0, "C": 11.4}}, "structure": {"cell": {"a": 3.179, "c": 14.453}, "sites": [["Nb", "4f", "1/3", "2/3", 0.5826], ["In", "2c", "1/3", "2/3", 0.25], ["C", "2a", 0, 0, 0]], "relaxed_in": "r²SCAN", "starting_structure": "a calculated one from the Materials Project"}, "ground_state": {"method": "r²SCAN", "program": "our DFT code", "energy_above_hull_meV_per_atom": 0, "magnetic_order": "none"}, "run_times": {"this_property": ["Our DFT code, r²SCAN single point with Bader charges (8 atoms, 1,024 k-points): 14 s on 4 vCPUs (AMD EPYC)."]}}